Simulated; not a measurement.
{"formula": "K4ZnAs2", "space_group": "R-3m", "property": "point defect", "of": {"defect": "interstitial As"}, "method": {"name": "HSE06 supercell at one k-point, with the atoms held where r²SCAN+rVV10 left them after a search in PBEsol, and corrected for its size", "program": "VASP 6.6.1, with our DFT code for the band gap and the permittivities, and pydefect 0.10.1 for the correction", "known_error": "This sort of defect wasn't checked systematically, but donors' levels deeper than 0.1 eV were 0.3 eV from measured ones on average, and anion vacancies' 0.5 eV; it binds localised holes less deeply than our study in r²SCAN, by up to 2 eV in the widest gaps."}, "notes": ["Charges from +3 to −3 were calculated, in a supercell of 56 atoms whose images lie 11.4 Å apart. There, at one mean-value k-point, away from Γ, VASP relaxed 27 defect structures with PBEsol, and then, with r²SCAN+rVV10, the best at each charge that the defect held. A relaxation stops, often at its first step in the second functional, once it is predicted to gain under 4 meV more in the first or 8 meV in the second, and that gain is counted. One that runs out of steps may have up to 50 meV left. The size correction (after Kumagai and Oba) uses a static permittivity of 6.4 to 10.3 by axis.", "Each charge's spin was chosen at a k-point that splits degenerate levels, and in PBEsol unless another came close there, so a higher one may be the true one. Only its likeliest places were calculated, so a lower one may have been missed. Only the nearest neighbours are listed, so longer bonds may be left out.", "The remaining notes are on the crystal's structure and ground state.", "The gap in r²SCAN+rVV10 is typically 20 to 30% too narrow, by our tests."], "caution": "Some of these results are doubtful; see the notes after them.", "structure": {"cell": {"a": 5.69, "c": 26.706}, "sites": [["K", "6c", 0, 0, 0.2085], ["K", "6c", 0, 0, 0.3829], ["Zn", "3a", 0, 0, 0], ["As", "6c", 0, 0, 0.0854]], "relaxed_in": "r²SCAN+rVV10", "starting_structure": "a measured one from the Crystallography Open Database"}, "values": {"host_band_gap_eV": 1.43, "stable_charges": [1, 0, -1], "further_charges_may_be_stable": true, "transition_levels": [{"charges": "+1/0", "above_valence_band_eV": 0.41, "below_conduction_band_eV": 1.02}, {"charges": "0/-1", "above_valence_band_eV": 1.34, "below_conduction_band_eV": 0.08}]}, "ground_state": {"method": "r²SCAN+rVV10", "program": "our DFT code", "energy_above_hull_meV_per_atom": 0, "magnetic_order": "none"}, "notes_on_the_results": {"notes": ["VASP then ran HSE06 on four of the defect's structures and on the perfect cell, with the atoms held. Those are the states that were stable in r²SCAN or might become so, and the hybrid hasn't tested any other charge. The valence-band top is the perfect cell's highest level, moved by r²SCAN's step from its k-point to the true top, and the gap of 1.4 eV is HSE06's by our DFT code.", "As the Fermi level rises through the gap, the defect's charge goes from +1 to 0, then −1. (+1/0) lies 0.41 eV above the valence-band top and 1.02 eV below the conduction-band bottom. (0/−1) lies 1.34 eV above the valence-band top and 0.08 eV below the conduction-band bottom.", "Counting from the valence-band top, the study from r²SCAN+rVV10's energies, in the same gap, has no level in the gap. That study's energy at a charge of 0 isn't plain r²SCAN's, whose self-interaction tends to spread a carrier. The trapped hole's energy is taken from its orbital, as calculated in the same structure without that carrier.", "At a charge of −1, it has 1 Zn at 2.42 Å, 1 As at 2.56 Å and 5 K at 3.09 to 3.41 Å, and one As atom has moved 1.3 Å away from it. At a charge of 0, with one unpaired electron and 77% of the atoms' spin on two As, it has 1 As at 2.44 Å and 1 Zn at 2.45 Å, and one As atom has moved 1.2 Å away from it. At a charge of +1, it has 2 As at 2.54 Å, and one K atom has moved 1.0 Å away from it.", "With self-interaction taken out, the study in r²SCAN traps a hole 1.68 eV from the valence-band top, at a charge of 0. Methods can differ by half an eV or more on such a carrier, even on one structure.", "No starting structure put a second hole into the first one's distortion, so a state with two may lie lower than any here, which would deepen its level or add one.", "The level (0/−1) lies so near the conduction-band bottom that the charge −1 may not be stable."]}, "run_times": {"this_property": ["Our DFT code, r²SCAN single point, 2 runs (7 atoms): 5 s (32 k-points) and 8 s (196 k-points) on 4 vCPUs (AMD EPYC).", "Our DFT code, r²SCAN single point with band energies, 3 runs (7 atoms, 32 k-points): from 6 s (bands at 12 k-points) to 10 s (bands at 47 k-points) on 4 vCPUs (AMD EPYC), summing to 23 s.", "Our DFT code, HSE06 single point (7 atoms, 64 k-points): 46 s on 16 vCPUs (AMD EPYC).", "Our DFT code, r²SCAN single point with band energies (7 atoms, 108 k-points, bands at 4 k-points): 6 s on 4 vCPUs (AMD EPYC).", "Our DFT code, r²SCAN DFPT Γ-point phonons, permittivity and Born charges with their ground state (7 atoms, 108 k-points, further k-points of its own for the field's response): 30 s on 16 vCPUs (AMD EPYC).", "pydefect, finite-size charge corrections, 40 runs: 2 to 4 s each on 4 vCPUs, summing to 92 s.", "Its runs, timed or not, include those on the perfect crystal, and the semilocal search for the defect's structures."]}}